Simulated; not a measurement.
{"formula": "YF3", "space_group": "P6_3cm", "property": "relaxed structure and formation energy", "method": {"name": "r²SCAN", "program": "dft", "known_error": "On oxides and halides in our tests, it missed measured formation enthalpies by 0.07 eV per atom and volumes by 1% on average. Its competing phases and elements may have used any of our builds. Put on one zero, their energies agreed within 0.13 meV per atom in nine of ten, but about one magnetic run in fifty ended in another state."}, "notes": ["A learned potential took the relaxation's first steps, and DFT finished it. No distortion of lower symmetry was looked for, except any that an order of spins or orbitals brings, so the crystal may be unstable against one.", "The hull is built from a list of measured and predicted phases of these elements, in the same method. Most of those were relaxed by a learned potential and then loosely by DFT, which in a few left the potential's cell as it was.", "In our tests the cohesive energies of 22 transition metals missed by 0.4 eV per atom on average, and a compound carries its elements' errors in proportion.", "A label such as F1 counts that element's sites, in the structure's order.", "The formation energy is relative to hcp Y (ferromagnetic in r²SCAN, unlike the real metal; the moments lower that metal by about 40 meV per Y atom) and F₂ molecules.", "The gap of a halide in r²SCAN is typically 25 to 35% too narrow, by our tests."], "structure": {"cell": {"a": 6.763, "c": 6.949}, "sites": [["Y", "6c", 0.3245, 0, 0], ["F", "2a", 0, 0, 0.0734], ["F", "4b", "1/3", "2/3", 0.4561], ["F", "6c", 0.2716, 0, 0.3311], ["F", "6c", 0.3852, 0, 0.6737]], "relaxed_in": "r²SCAN", "before_relaxation": {"source": "a guess, made by putting other elements into another crystal's structure, and relaxing or resizing it with learned potentials", "space_group": "P6_3cm", "cell": {"a": 6.774, "c": 6.946}, "sites": [["Y", "6c", 0.3248, 0, 0], ["F", "2a", 0, 0, 0.0727], ["F", "4b", "1/3", "2/3", 0.4556], ["F", "6c", 0.2725, 0, 0.3312], ["F", "6c", 0.3838, 0, 0.674]]}}, "values": {"formation_energy_eV_per_atom": -4.458, "energy_above_hull_meV_per_atom": 29, "cohesive_energy_eV_per_atom": 6.15, "band_gap_eV": 8.52, "gap_is_direct": false, "least_direct_gap_eV": 8.54, "density_g_per_cm3": 5.28, "volume_Å3_per_atom": 11.47, "magnetic_order": "none", "dimensions_of_bonding": 3, "is_polar": true, "nearest_neighbours_Å": {"Y–F": 2.25}, "neighbours": {"Y": "10 F (8 at 2.25 to 2.35 and 2 at 2.71 Å) [1 more F at 2.97 Å]", "F1": "3 Y at 2.25 Å", "F2": "3 Y at 2.30 Å", "F3": "3 Y (1 at 2.33 and 2 at 2.35 Å)", "F4": "4 Y (2 at 2.30 and 2 at 2.71 Å, the nearest two 132° apart)"}, "shortest_distances_of_other_pairs_Å": {"Y–Y": 3.8}, "lowest_mixture_of_other_formulas": [{"formula": "Y4F15", "space_group": "R-3c", "share_of_atoms": 0.95, "formation_energy_eV_per_atom": -3.616, "structure_is_by_analogy": true}, {"formula": "Y", "share_of_atoms": 0.05}], "energy_above_that_mixture_meV_per_atom": -1022}, "measured": ["Measured on YF3 (Pnma): cohesive energy 6.14 eV per atom (heats of formation).", "Measured on YF3 (orthorhombic YF3 type, Pnma): density 5.069 g/cm³ (X-ray density, X-ray diffraction).", "Measured on YF3 (Pnma): density 5.07 g/cm³.", "Measured on YF3 (Pnma): formation enthalpy -1718 kJ/mol (at 298 K).", "Measured on YF3 (Pnma): formation enthalpy -1718.8 kJ/mol (298 K).", "Measured on YF3 (Pnma): volume 11.95 Å³/atom (diffraction).", "Measured on YF3 (Pnma): volume 11.96 Å³/atom (diffraction)."], "notes_on_the_results": {"notes": ["Through its 10 F, Y shares faces with 2 Y, edges with 8 Y, and corners with 2 Y.", "The crystal lies 29 meV per atom above another structure of this formula, a measured one (COD 4124705) in space group Pnma. That structure has a formation energy of −4.486 eV per atom and 12.0 Å³ per atom, and is listed with 16 atoms in its primitive cell. On its own mesh of k-points, that structure's gap is 8.7 eV in r²SCAN.", "The relaxed crystal is itself among the listed phases, one built by analogy with a form of NdF₃.", "No moments survive from a start with parallel spins.", "The band gap is indirect, from Γ to M. The least direct gap lies at Γ."]}, "run_times": {"relaxation_and_ground_state": ["The learned potential PET-MAD, first guess at the structure, which DFT may not use (24 atoms): 16 s on 4 vCPUs (AMD EPYC).", "r²SCAN single point, 2 runs (24 atoms): 17 s (4×4×4 k-mesh, spin-polarised) and 23 s (6×6×6 k-mesh) on 4 vCPUs (AMD EPYC).", "r²SCAN relaxation (24 atoms, 4×4×4 k-mesh, 5 steps): 9 s on 16 vCPUs (AMD EPYC).", "r²SCAN single point with band energies (24 atoms, 4×4×4 k-mesh, bands at 28 k-points): 9 s on 16 vCPUs (AMD EPYC).", "r²SCAN single point with band energies (24 atoms, 4×4×4 k-mesh, bands at 8 k-points): 16 s on 4 vCPUs (AMD EPYC).", "Together these used 9.6 vCPU-minutes."]}}